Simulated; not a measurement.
{"formula": "EuCoOS", "space_group": "P6_3mc", "property": "Bader charges", "method": {"name": "r²SCAN, with Bader's analysis of the density", "program": "our DFT code", "known_error": "In our tests on over 100 crystals, our DFT code's and VASP's mean charges of an element differed by 0.01 e in the median, and by about 0.3 e at most, in perchlorates, where our DFT code's match a calculation with all the electrons."}, "notes": ["A Bader charge is not an oxidation state: in a salt it's usually smaller, and in an alloy it also counts how the atoms share the space.", "Our own script averages the atoms' charges, and gives any maximum of the density on a bond between two like atoms of a non-metal or metalloid to those atoms.", "Electrons between the atoms, as in an electride, count as an atom's unless the density has a maximum there.", "The remaining notes are on the crystal's structure and ground state.", "r²SCAN can make the volume of a compound of divalent Eu 5% too small.", "r²SCAN can give a metal moments that are too large, or that the real one lacks, and can choose the wrong order."], "caution": "The crystal's structure or ground state is in some doubt; see the notes after the results.", "values": {"mean_charges_e": {"Eu": 1.68, "Co": 0.88, "O": -1.34, "S": -1.21}, "mean_basin_volumes_Å3": {"Eu": 17.6, "Co": 12.8, "O": 14.4, "S": 24.0}}, "structure": {"cell": {"a": 3.851, "c": 10.724}, "sites": [["Eu", "2b", "1/3", "2/3", 0], ["Co", "2a", 0, 0, 0.2405], ["O", "2a", 0, 0, 0.0652], ["S", "2b", "1/3", "2/3", 0.3079]], "relaxed_in": "r²SCAN", "starting_structure": "a calculated one from the Open Quantum Materials Database"}, "ground_state": {"method": "r²SCAN", "program": "our DFT code", "energy_above_hull_meV_per_atom": 0, "magnetic_order": "ferrimagnetic"}, "notes_on_the_results": {"notes": ["The remaining notes are on the crystal's structure and ground state.", "r²SCAN puts europium's filled 4f states too high, which often closes a gap, and then makes its magnetic order unreliable. In that functional the crystal's electrons nearly fill whole bands, so the real one may well be a semiconductor."]}, "run_times": {"this_property": ["Our DFT code, r²SCAN single point with Bader charges (8 atoms, 845 k-points, spin-polarised): 1.8 min on 4 vCPUs (Intel Xeon)."]}}